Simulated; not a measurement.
{"series": "The cleavage of L1₂ Pt3Ti", "what_changes": "the plane", "about": "These values are gathered from the members' own records, and the series may have further members that aren't given here. A pair of members is compared in the methods that have both. The methods disagree on it if two put it in opposite orders, each by more than any stated margin, and it's otherwise too close to tell if one is within that margin. Signs are counted likewise. A percentage is null where the mean size is within the margin. Agreement between methods doesn't show that they're right.", "quantities": [{"quantity": "the lowest relaxed work of separation, in J/m²", "methods_and_checks": ["The work of separation is the energy to part the crystal at a cut, per unit area, and so is the sum of the two new faces' energies. The rigid one moves the two sides apart with no atom relaxed, and the traction is its slope with the opening. r²SCAN relaxed a member in VASP 6.6.1 (a patched build), and any other functional is a single point on its structures, strained to its own lattice but for HSE06 and r²SCAN+rVV10. The main method missed its check against published measurements, most of them taken from abstracts or at second hand: Griffith's toughness was off by 64% (1.3 MPa√m) at the median of 12 measured planes of metallic crystals, and too low in 9, as plastic flow adds to the real one, and the order was right in 60% of the pairs whose measurements differ by over 30%. The plane of lowest toughness was one that is seen to cleave most readily in 36 of 47 crystals."], "members": [{"member": "(1 0 0)", "r2SCAN": 4.66, "PBEsol": 4.98, "RPBE": 3.8, "r2SCAN+rVV10": 5.38}, {"member": "(1 1 1)", "r2SCAN": 3.67, "PBEsol": 3.96, "RPBE": 2.91, "r2SCAN+rVV10": 4.4}], "agreement": {"margin": 0.03, "all methods": {"on_each_member's_sign": {"agree": 2, "disagree": 0}, "on_each_pair's_order": {"agree": 1, "disagree": 0}}, "PBEsol against r2SCAN": {"on_each_member's_sign": {"agree": 2, "disagree": 0}, "on_each_pair's_order": {"agree": 1, "disagree": 0}, "mean_difference": 0.305, "mean_absolute_difference_as_percent_of_the_mean_size": 7.3, "mean_absolute_difference_in_changes_between_members_as_percent_of_their_mean_size": 3.0}, "RPBE against r2SCAN": {"on_each_member's_sign": {"agree": 2, "disagree": 0}, "on_each_pair's_order": {"agree": 1, "disagree": 0}, "mean_difference": -0.81, "mean_absolute_difference_as_percent_of_the_mean_size": 19.4, "mean_absolute_difference_in_changes_between_members_as_percent_of_their_mean_size": 10.1}, "r2SCAN+rVV10 against r2SCAN": {"on_each_member's_sign": {"agree": 2, "disagree": 0}, "on_each_pair's_order": {"agree": 1, "disagree": 0}, "mean_difference": 0.725, "mean_absolute_difference_as_percent_of_the_mean_size": 17.4, "mean_absolute_difference_in_changes_between_members_as_percent_of_their_mean_size": 1.0}}}, {"quantity": "the rigid work of separation, in J/m²", "methods_and_checks": ["The work of separation is the energy to part the crystal at a cut, per unit area, and so is the sum of the two new faces' energies. The rigid one moves the two sides apart with no atom relaxed, and the traction is its slope with the opening. r²SCAN relaxed a member in VASP 6.6.1 (a patched build), and any other functional is a single point on its structures, strained to its own lattice but for HSE06 and r²SCAN+rVV10. The main method missed its check against published measurements, most of them taken from abstracts or at second hand: Griffith's toughness was off by 64% (1.3 MPa√m) at the median of 12 measured planes of metallic crystals, and too low in 9, as plastic flow adds to the real one, and the order was right in 60% of the pairs whose measurements differ by over 30%. The plane of lowest toughness was one that is seen to cleave most readily in 36 of 47 crystals."], "members": [{"member": "(1 0 0)", "r2SCAN": 4.94, "PBEsol": 5.24, "RPBE": 4.03, "r2SCAN+rVV10": 5.67}, {"member": "(1 1 1)", "r2SCAN": 4.0, "PBEsol": 4.24, "RPBE": 3.21, "r2SCAN+rVV10": 4.72}], "agreement": {"margin": 0.03, "all methods": {"on_each_member's_sign": {"agree": 2, "disagree": 0}, "on_each_pair's_order": {"agree": 1, "disagree": 0}}, "PBEsol against r2SCAN": {"on_each_member's_sign": {"agree": 2, "disagree": 0}, "on_each_pair's_order": {"agree": 1, "disagree": 0}, "mean_difference": 0.27, "mean_absolute_difference_as_percent_of_the_mean_size": 6.0, "mean_absolute_difference_in_changes_between_members_as_percent_of_their_mean_size": 6.4}, "RPBE against r2SCAN": {"on_each_member's_sign": {"agree": 2, "disagree": 0}, "on_each_pair's_order": {"agree": 1, "disagree": 0}, "mean_difference": -0.85, "mean_absolute_difference_as_percent_of_the_mean_size": 19.0, "mean_absolute_difference_in_changes_between_members_as_percent_of_their_mean_size": 12.8}, "r2SCAN+rVV10 against r2SCAN": {"on_each_member's_sign": {"agree": 2, "disagree": 0}, "on_each_pair's_order": {"agree": 1, "disagree": 0}, "mean_difference": 0.725, "mean_absolute_difference_as_percent_of_the_mean_size": 16.2, "mean_absolute_difference_in_changes_between_members_as_percent_of_their_mean_size": 1.1}}}, {"quantity": "the peak of the rigid traction, in GPa", "methods_and_checks": ["The work of separation is the energy to part the crystal at a cut, per unit area, and so is the sum of the two new faces' energies. The rigid one moves the two sides apart with no atom relaxed, and the traction is its slope with the opening. r²SCAN relaxed a member in VASP 6.6.1 (a patched build), and any other functional is a single point on its structures, strained to its own lattice but for HSE06 and r²SCAN+rVV10. The main method missed its check against published measurements, most of them taken from abstracts or at second hand: Griffith's toughness was off by 64% (1.3 MPa√m) at the median of 12 measured planes of metallic crystals, and too low in 9, as plastic flow adds to the real one, and the order was right in 60% of the pairs whose measurements differ by over 30%. The plane of lowest toughness was one that is seen to cleave most readily in 36 of 47 crystals."], "members": [{"member": "(1 0 0)", "r2SCAN": 34.8, "PBEsol": 36.8, "RPBE": 29.8, "r2SCAN+rVV10": 36.9}, {"member": "(1 1 1)", "r2SCAN": 30.6, "PBEsol": 32.5, "RPBE": 26.1, "r2SCAN+rVV10": 32.8}], "agreement": {"margin": 0.3, "all methods": {"on_each_member's_sign": {"agree": 2, "disagree": 0}, "on_each_pair's_order": {"agree": 1, "disagree": 0}}, "PBEsol against r2SCAN": {"on_each_member's_sign": {"agree": 2, "disagree": 0}, "on_each_pair's_order": {"agree": 1, "disagree": 0}, "mean_difference": 1.95, "mean_absolute_difference_as_percent_of_the_mean_size": 6.0, "mean_absolute_difference_in_changes_between_members_as_percent_of_their_mean_size": 2.4}, "RPBE against r2SCAN": {"on_each_member's_sign": {"agree": 2, "disagree": 0}, "on_each_pair's_order": {"agree": 1, "disagree": 0}, "mean_difference": -4.75, "mean_absolute_difference_as_percent_of_the_mean_size": 14.5, "mean_absolute_difference_in_changes_between_members_as_percent_of_their_mean_size": 11.9}, "r2SCAN+rVV10 against r2SCAN": {"on_each_member's_sign": {"agree": 2, "disagree": 0}, "on_each_pair's_order": {"agree": 1, "disagree": 0}, "mean_difference": 2.15, "mean_absolute_difference_as_percent_of_the_mean_size": 6.6, "mean_absolute_difference_in_changes_between_members_as_percent_of_their_mean_size": 2.4}}}, {"quantity": "Griffith's toughness at its least, in MPa√m", "methods_and_checks": ["The work of separation is the energy to part the crystal at a cut, per unit area, and so is the sum of the two new faces' energies. The rigid one moves the two sides apart with no atom relaxed, and the traction is its slope with the opening. r²SCAN relaxed a member in VASP 6.6.1 (a patched build), and any other functional is a single point on its structures, strained to its own lattice but for HSE06 and r²SCAN+rVV10. The main method missed its check against published measurements, most of them taken from abstracts or at second hand: Griffith's toughness was off by 64% (1.3 MPa√m) at the median of 12 measured planes of metallic crystals, and too low in 9, as plastic flow adds to the real one, and the order was right in 60% of the pairs whose measurements differ by over 30%. The plane of lowest toughness was one that is seen to cleave most readily in 36 of 47 crystals."], "members": [{"member": "(1 0 0)", "r2SCAN": 1.23}, {"member": "(1 1 1)", "r2SCAN": 1.13}]}]}